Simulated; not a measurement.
{"formula": "Ni2IrSn4", "space_group": "R-3m", "property": "relaxed structure and formation energy", "method": {"name": "r²SCAN", "program": "dft", "known_error": "On alloys and other crystals with few anions or none in our tests, it missed measured formation enthalpies by 0.05 eV per atom and volumes by 1.5% on average. Its competing phases and elements may have used any of our builds. Put on one zero, their energies agreed within 0.13 meV per atom in nine of ten, but about one magnetic run in fifty ended in another state."}, "notes": ["A learned potential took the relaxation's first steps, and DFT finished it. No distortion of lower symmetry was looked for, except any that an order of spins or orbitals brings, so the crystal may be unstable against one.", "The values with spin–orbit coupling rest on a further run, with no atom moved. All the others leave it out.", "The hull is built from a list of measured and predicted phases of these elements, in the same method. Most of those were relaxed by a learned potential and then loosely by DFT, which in a few left the potential's cell as it was.", "In our tests the cohesive energies of 22 transition metals missed by 0.4 eV per atom on average, and a compound carries its elements' errors in proportion.", "The states at the Fermi level are averaged over about 0.1 eV.", "A label such as Sn1 counts that element's sites, in the structure's order.", "The formation energy is relative to ferromagnetic fcc Ni, fcc Ir and grey Sn.", "r²SCAN puts grey tin, the reference for Sn, about 0.1 eV per atom too far below white tin, the metal (against the real difference in Mehl et al., arXiv:2010.07168). So a metal's formation energy can be about 0.1 eV too high for each Sn atom, as our fit to measured intermetallics also finds, with a wide scatter. That changes its energy above the hull only where elemental Sn is a competing phase."], "structure": {"cell": {"a": 4.117, "c": 27.115}, "sites": [["Ir", "3a", 0, 0, 0], ["Ni", "6c", 0, 0, 0.0973], ["Sn", "6c", 0, 0, 0.1998], ["Sn", "6c", 0, 0, 0.3807]], "relaxed_in": "r²SCAN", "before_relaxation": {"source": "a guess, made by putting other elements into a known structure and scaling its cell", "space_group": "R-3m", "cell": {"a": 4.124, "c": 27.506}, "sites": [["Ir", "3a", 0, 0, 0], ["Ni", "6c", 0, 0, 0.0972], ["Sn", "6c", 0, 0, 0.1997], ["Sn", "6c", 0, 0, 0.377]]}}, "values": {"formation_energy_eV_per_atom": -0.191, "energy_above_hull_meV_per_atom": 56, "cohesive_energy_eV_per_atom": 4.4, "band_gap_eV": 0.0, "states_at_fermi_level_per_eV_per_atom": 0.37, "unenhanced_sommerfeld_coefficient_mJ_per_K2_per_mol_of_atoms": 0.87, "density_g_per_cm3": 9.82, "volume_Å3_per_atom": 18.95, "magnetic_order": "none", "formation_energy_with_spin_orbit_eV_per_atom": -0.184, "band_gap_with_spin_orbit_eV": 0.0, "states_at_fermi_level_with_spin_orbit_per_eV_per_atom": 0.37, "dimensions_of_bonding": 3, "is_polar": false, "nearest_neighbours_Å": {"Ni–Sn": 2.57, "Ni–Ir": 2.64, "Ir–Sn": 2.7}, "neighbours": {"Ir": "2 Ni at 2.64 Å and 6 Sn at 2.70 Å", "Ni": "7 Sn (3 at 2.57, 3 at 2.74 and 1 at 2.78 Å) and 1 Ir at 2.64 Å", "Sn1": "4 Ni (3 at 2.57 and 1 at 2.78 Å) and 6 Sn (3 at 2.98 and 3 at 3.33 Å)", "Sn2": "3 Ir at 2.70 Å, 3 Ni at 2.74 Å and 3 Sn at 3.33 Å"}, "lowest_mixture_of_other_formulas": [{"formula": "NiSn", "space_group": "P6_3/mmc", "share_of_atoms": 0.571, "formation_energy_eV_per_atom": -0.21}, {"formula": "IrSn2", "space_group": "Fm-3m", "share_of_atoms": 0.429, "formation_energy_eV_per_atom": -0.298, "structure_is_from": "the Materials Project"}], "energy_above_that_mixture_meV_per_atom": 56}, "notes_on_the_results": {"notes": ["Another structure of this formula, one from Alexandria in space group C2/m, lies 12 meV per atom below the crystal. That structure has a formation energy of −0.204 eV per atom and 18.6 Å³ per atom, and is listed with 7 atoms in its primitive cell. On its own mesh of k-points, that structure's gap is zero in r²SCAN.", "No lower state came from starting with parallel spins."]}, "run_times": {"relaxation_and_ground_state": ["The learned potential PET-OMat, first guess at the structure, which DFT may not use (7 atoms): 9 s on 4 vCPUs (AMD EPYC).", "r²SCAN single point, 5 runs (7 atoms): from 8 s (338 k-points, light settings) to 20 s (722 k-points) on 4 vCPUs (Intel Xeon), summing to 71 s.", "r²SCAN relaxation (7 atoms, 392 k-points, 5 steps): 8 s on 16 vCPUs (Intel Xeon).", "r²SCAN single point with band energies (7 atoms, 432 k-points, bands at 208 k-points): 9 s on 16 vCPUs (Intel Xeon).", "r²SCAN single point with density of states (7 atoms, 196 k-points, 1,568-point k-mesh for the density of states): 15 s on 4 vCPUs (Intel Xeon).", "r²SCAN+SOC single point with density of states (7 atoms, 196 k-points, 1,568-point k-mesh for the density of states): 12 s on 16 vCPUs (AMD EPYC).", "Together these used 14 vCPU-minutes."]}}